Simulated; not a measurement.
{"formula": "Ag2BeGeS4", "space_group": "I-4", "property": "point defect", "of": {"defect": "Er on Ag's site", "site": ["Ag", "2c", 0, 0.5, 0.25]}, "method": {"name": "r²SCAN supercell at one k-point, searched from several starting structures in PBEsol, corrected for its size, and set against HSE06's band edges, with the 4f electrons of Er held in the core, as many as Er³⁺ has", "program": "VASP 6.6.1, with our DFT code for the band edges and the permittivity, and pydefect 0.10.1 for the correction", "known_error": "This sort of defect wasn't checked systematically, but donors' levels deeper than 0.1 eV were 0.4 eV from measured ones on average, and anion vacancies' 0.6 eV; any level at which the 4f shell of Er gains or loses an electron is missing, and so is any charge that needs one; formation energies were 0.5 eV off for Schottky and Frenkel pairs, nearly all in halides, and a like calculation of neutral oxygen vacancies was 0.8 eV off."}, "notes": ["The remaining notes are on the crystal's structure and ground state.", "r²SCAN puts Cu's and Ag's filled d levels too high, so such a compound's gap is typically 0.6 to 1.1 eV too narrow, and can close."], "caution": "Some of these results are doubtful; see the notes after them.", "structure": {"cell": {"a": 5.67, "c": 9.837}, "sites": [["Ag", "2a", 0, 0, 0], ["Ag", "2c", 0, 0.5, 0.25], ["Be", "2b", 0, 0, 0.5], ["Ge", "2d", 0, 0.5, 0.75], ["S", "8g", 0.194, 0.2426, 0.6193]], "relaxed_in": "r²SCAN", "starting_structure": "a calculated one, made by putting other elements into a structure from the Materials Project or the Crystallography Open Database and relaxing it with the learned potential PET-OMat"}, "values": {"host_band_gap_eV": 2.66, "stable_charges": [2, 0], "further_charges_may_be_stable": true, "transition_levels": [{"charges": "+2/0", "above_valence_band_eV": 1.58, "below_conduction_band_eV": 1.07}], "formation_energy_with_fermi_level_at_valence_band_top_eV": {"+2": -0.3, "+1": 1.36, "0": 2.87}, "formation_energy_with_fermi_level_in_mid_gap_eV": 2.36, "growth_for_these_energies": {"favours_the_defect": "most", "chemical_potentials_from_elements_at_0_K_eV": {"Er": -5.11, "Ag": 0.0}, "in_equilibrium_with": ["elemental Ge", "solid BeS from the Materials Project", "solid Er₂S₃ (structure by analogy)"]}, "capture_of_a_carrier": {"charge_before": 0, "captures": "hole", "zero_phonon_line_eV": 1.51, "relaxation_energy_eV": 0.52, "mean_phonon_energy_meV": 29, "huang_rhys_factor": null, "classical_barrier_to_nonradiative_capture_eV": 0.47, "emission_peak_if_radiative_eV": 0.99, "emission_width_at_300_K_eV": 0.4}}, "ground_state": {"method": "r²SCAN", "program": "our DFT code", "energy_above_hull_meV_per_atom": 0, "magnetic_order": "none"}, "notes_on_the_results": {"notes": ["Charges from +2 to 0 were calculated, in a supercell of 48 atoms whose images lie 10.2 Å apart. There, at one mean-value k-point, away from Γ, VASP relaxed ten defect structures with PBEsol, and then, with r²SCAN, the best at each charge that the defect held. A relaxation stops, often at its first step in the second functional, once it is predicted to gain under 4 meV more in the first or 8 meV in the second, and that gain is counted. One that runs out of steps may have up to 50 meV left. The size correction (after Kumagai and Oba) uses a static permittivity of 8.9 to 9.1 by axis. Of two sites it is on the one that is lowest at a charge of +2, by 0.14 eV in PBEsol. Its other charges were started only there, and on another site its levels may differ.", "Aligned by the mean electrostatic potential, HSE06's valence-band top lies 0.50 eV below r²SCAN's, and its conduction-band bottom 0.20 eV above r²SCAN's, whose gap is 1.96 eV with the supercell's settings. Unless it is said below, a deep level stays put while those edges move, so its depth changes by that edge's shift.", "The level (+2/0) takes more than one electron at once, but there the charge +1 lies 0.07 eV higher, so near that a negative U isn't shown.", "At a charge of +2, it has 4 S at 2.62 Å, where Ag had 4 S at 2.56 Å. At a charge of 0, it has 4 S at 2.46 to 2.70 Å, where Ag had 4 S at 2.56 Å, and lies 0.8 Å off the site, and one S atom has moved 0.8 Å towards the defect's site.", "At a charge of 0 the defect can capture a hole from the valence-band top, which frees 1.51 eV. The atoms then move, by 25.0 amu^½ Å in mass-weighted distance, and give 0.52 eV to phonons, so the emission peaks at 0.99 eV. Of that relaxation, 0.04 eV is the correction for the cell's size, mostly for the ions' polarisation beyond it. The motion and its forces are only those within the cell. By the forces that set off that motion, the phonons' mean energy is 29 meV, and so the Huang–Rhys factor is 18. That makes the band 0.29 eV wide at half its height in the cold, and 0.40 eV at 300 K. The two states' parabolas cross 0.47 eV up, which is the classical barrier to capture without light. Any error in HSE06's gap passes into these energies. This capture is at the level (+1/0), 1.51 eV above the valence-band top and 1.15 eV below the conduction-band bottom. That isn't among the levels above, since the state at a charge of +1 misses being stable by 0.07 eV where it comes nearest. In that state, with one unpaired electron and 54% of the atoms' spin on one Ge, one Er and one S, it has 5 S at 2.60 to 3.13 Å, where Ag had 4 S at 2.56 Å, and lies 0.7 Å off the site. Stiff modes rule the phonons' mean energy, and far softer ones the atoms' motion, so that Huang–Rhys factor can't be trusted. This isn't the light of a transition within Er's own d or f shells, which wasn't calculated. In our tests in GaN, this method's emission peaks were 0.15 to 0.9 eV too low.", "The 4f electrons of Er are held in the core, so any band edge, level or trapping that they would bring is left out. No run was made at a negative charge, since the search stops where PBEsol shows no level of the defect's own for more electrons, so such a state isn't ruled out.", "These further numbers aren't settled. At a charge of +1 the search for a trapped electron found one that is bound by 1.27 eV, but only 24% of it lies on its leading atom. The distortion that traps the electron costs 0.64 eV, so that its light would peak at 0.75 eV.", "With the Fermi level less than 0.15 eV above the valence-band top its energy is below zero, so it would form until it had pushed the Fermi level back.", "Only the nearest neighbours are listed, so longer bonds may be left out. HSE06 often makes so wide a gap too narrow, by a few tenths of an eV or, in the widest, by over 2 eV, so levels may lie further from one edge or both than is given, and one just inside the true gap may be missed. The edges' error also passes into the formation energies of charged states, and of those with a shallow or localised carrier."]}, "run_times": {"this_property": ["Our DFT code, r²SCAN single point (8 atoms, 4×4×4 k-mesh): 5 s on 4 vCPUs (AMD EPYC).", "Our DFT code, HSE06 single point with band energies (8 atoms, 4×4×4 k-mesh, bands at 2 k-points): 28 s on 16 vCPUs (AMD EPYC).", "Our DFT code, r²SCAN single point with band energies (8 atoms, 5×5×5 k-mesh, bands at 4 k-points): 7 s on 4 vCPUs (AMD EPYC).", "Our DFT code, r²SCAN DFPT Γ-point phonons, permittivity and Born charges with their ground state (8 atoms, 5×5×5 k-mesh, further k-points of its own for the field's response): 27 s on 16 vCPUs (AMD EPYC).", "pydefect, finite-size charge corrections, 17 runs: 2 to 4 s each on 4 vCPUs (AMD EPYC), summing to 42 s.", "Its runs, timed or not, include those on the perfect crystal, and any on an element, but not those behind its hull of competing phases."]}}